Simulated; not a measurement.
{"formula": "LaPdGa3", "space_group": "I4mm", "property": "electric field gradients and quadrupole couplings", "method": {"name": "r²SCAN", "program": "our DFT code", "known_error": "In our tests on 74 crystals, 83 quadrupole couplings of various elements lay typically 10% from the measured ones, and within 25% four times in five, though small ones can be far off."}, "notes": ["The gradients are for atoms at rest. Vzz is the tensor's principal value of largest size. A coupling is the size of eQVzz/h, for the isotope's tabulated quadrupole moment Q (Stone, IAEA, INDC(NDS)-0833, 2021). A site's number counts its element's sites in the structure's order.", "The gradient at Pd is what is left of large parts that cancel. In our repeats of gradients over 0.3 × 10²¹ V/m² that passed our other checks, our DFT code's and VASP's sizes differed by over a quarter at 3 of 36 sites of Pd and 12 of 55 of Pt."], "caution": "Some of these results are doubtful; see the notes after them.", "structure": {"cell": {"a": 4.349, "c": 10.592}, "sites": [["La", "2a", 0, 0, 0], ["Pd", "2a", 0, 0, 0.36], ["Ga", "2a", 0, 0, 0.5945], ["Ga", "4b", 0, 0.5, 0.2425]], "relaxed_in": "r²SCAN", "starting_structure": "a calculated one from the Open Quantum Materials Database"}, "values": {"sites": {"La": {"Vzz_1e21_V_per_m2": 6.85, "asymmetry": 0.0, "isotope": "139La", "quadrupole_coupling_size_MHz": 34.1, "highest_NQR_line_MHz": 7.31}, "Pd": {"Vzz_1e21_V_per_m2": -0.98, "asymmetry": 0.0, "isotope": "105Pd", "quadrupole_coupling_size_MHz": 15.7, "highest_NQR_line_MHz": 4.7}, "Ga1": {"Vzz_1e21_V_per_m2": -1.22, "asymmetry": 0.0, "Vzz_axis": "along c (towards a neighbouring Pd)", "isotope": "69Ga", "quadrupole_coupling_size_MHz": 5.04, "highest_NQR_line_MHz": 2.52}, "Ga2": {"Vzz_1e21_V_per_m2": 7.14, "asymmetry": 0.53, "Vzz_axis": "at right angles to c", "isotope": "69Ga", "quadrupole_coupling_size_MHz": 29.5, "highest_NQR_line_MHz": 15.4}}}, "ground_state": {"method": "r²SCAN", "program": "our DFT code", "energy_above_hull_meV_per_atom": 19, "magnetic_order": "none"}, "notes_on_the_results": {"notes": ["By Löwdin's projections, Ga1's p orbital along the axis of Vzz holds 0.76 electrons, and the two across it 0.73 each on average; Ga2's p orbital along the axis of Vzz holds 0.61 electrons, and the two across it 0.77 each on average. These counts move charge from anions to cations, so they compare only between sites with like neighbours, and to about 0.03 electron. In our tests an imbalance of under 0.2 electron followed the gradient poorly.", "At La and Pd, a coarser mesh of k-points may change the gradient by up to a quarter, or by 0.04 × 10²¹ V/m² where it is small.", "The remaining notes are on the crystal's structure and ground state.", "The crystal lies 19 meV per atom above another structure of this formula, one built by analogy in space group Cmcm."]}, "run_times": {"this_property": ["Our DFT code, r²SCAN single point with electric field gradients, 2 runs (5 atoms): 27 s (1,944 k-points) and 50 s (4,000 k-points) on 4 vCPUs (AMD EPYC).", "Our DFT code, r²SCAN single point (5 atoms, 864 k-points): 22 s on 4 vCPUs (Intel Xeon).", "Together these used 6.6 vCPU-minutes."]}}